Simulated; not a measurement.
{"material": "amorphous Mg₀.₉B₀.₁O₀.₇₆N₀.₁₉ on Ge", "family": "amorphous insulators on silicon, germanium and other cubic channels", "design": {"channel": "Ge", "host": "Mg", "guest": "B", "share": 0.1, "nitrogen": 0.2}, "what": "one cell of amorphous Mg₀.₉B₀.₁O₀.₇₆N₀.₁₉", "formula": "Mg62B7N13O53", "method": "Quenched from the melt with the learned potential PET-MAD, which also gave the vibrations, and relaxed with its cell in r²SCAN (our DFT code). The gap with vibrations is from one snapshot, so its difference from the gap at rest is noisy. A gap is at Γ. It passes over one filled level for every 20 anions, and up to as many empty ones that are spread over fewer than ten atoms. The optical permittivity is from r²SCAN in VASP.", "check_against_measurements": {"summary": "This method failed its check, against internal photoemission from one group on 12 channels and photoemission from seven groups on silicon. Between channels, a change in the insulator's conduction edge over the channel's valence edge was 0.68 eV off (root mean square), where 0.5 was allowed and predicting no change gives 0.70. A change of insulator was 0.69 eV off for electrons, against 0.64, and 0.87 for holes, against 0.92. Without silica, both were about twice as far off as predicting no change. Against internal photoemission, the conduction edges of insulators other than silica lay 0.5 eV too low on silicon, on average, and 0.5 eV too high on germanium. Barriers for holes were 0.7 eV too high on average, and Al₂O₃'s and HfO₂'s on silicon 0.9 to 2.3 eV too high. Nine of the alloy channels weren't compared, SiGe among them. The channel's gap, which the barrier for electrons subtracts, is unchecked, as are the density, the permittivity and the bonds.", "properties": {}}, "caveats": ["By our own rule, a cell is partly crystallised if its cations' strongest Bragg peak is over half a perfect crystal's. Glassy ones have 0.15 to 0.4 of it, and some lie between.", "The hybrid's gaps of these glasses can miss those of real films by about 2 eV either way. Silica's is 9.9 eV against a measured 8.9 (Afanas'ev and Stesmans, 2000)."], "quench_ps": 14.7, "partly_crystallised": false, "density_g_cm3": 2.663, "optical_permittivity_zz": 3.169, "gap_ev": {"r2scan": 2.262, "hse06": 3.038, "dielectric_dependent_pbe0": 4.262, "dielectric_dependent_pbe0_with_vibrations": 4.121}, "cations": {"B": {"anions_around": 2.714, "median_bond_angstrom": 1.397}, "Mg": {"anions_around": 4.306, "median_bond_angstrom": 2.034}}, "largest_force_left_ev_angstrom": 0.037, "structure_from_learned_potential": {"lattice_angstrom": [[11.762, 0.0, 0.0], [0.0, 11.762, 0.0], [0.0, 0.0, 11.762]], "sites_fractional": [["B", 0.1985, 0.112, 0.7307], ["Mg", 0.9671, 0.0343, 0.3935], ["O", 0.7052, 0.5433, 0.0184], ["Mg", 0.2004, 0.6242, 0.2082], ["O", 0.1949, 0.6304, 0.8543], ["N", 0.1829, 0.4627, 0.0969], ["O", 0.1455, 0.9297, 0.9852], ["O", 0.0013, 0.8239, 0.7813], ["Mg", 0.2919, 0.6951, 0.5314], ["Mg", 0.5186, 0.6718, 0.4052], ["O", 0.544, 0.5076, 0.4076], ["O", 0.874, 0.1453, 0.3082], ["O", 0.4711, 0.5973, 0.9507], ["O", 0.587, 0.4163, 0.6353], ["Mg", 0.2042, 0.9689, 0.5743], ["O", 0.2407, 0.8206, 0.6265], ["O", 0.3689, 0.4882, 0.7093], ["B", 0.1395, 0.4203, 0.206], ["Mg", 0.9715, 0.3409, 0.0607], ["O", 0.1893, 0.4682, 0.3032], ["N", 0.6076, 0.2912, 0.9949], ["O", 0.9085, 0.9367, 0.0445], ["Mg", 0.927, 0.625, 0.3298], ["B", 0.2594, 0.385, 0.0404], ["Mg", 0.7359, 0.505, 0.6835], ["Mg", 0.1501, 0.4774, 0.4735], ["Mg", 0.5281, 0.0621, 0.588], ["Mg", 0.0146, 0.839, 0.9472], ["O", 0.0691, 0.697, 0.2745], ["Mg", 0.5524, 0.9866, 0.2316], ["Mg", 0.5014, 0.199, 0.3576], ["O", 0.8511, 0.05, 0.807], ["Mg", 0.3561, 0.2175, 0.9202], ["O", 0.537, 0.9283, 0.7111], ["Mg", 0.9608, 0.7869, 0.1698], ["O", 0.2851, 0.7294, 0.1074], ["Mg", 0.3644, 0.1036, 0.1513], ["Mg", 0.7531, 0.3885, 0.9701], ["O", 0.3613, 0.7353, 0.3814], ["B", 0.6258, 0.8969, 0.4271], ["Mg", 0.696, 0.7594, 0.2532], ["O", 0.3673, 0.9986, 0.5415], ["Mg", 0.4033, 0.9053, 0.4089], ["Mg", 0.4278, 0.3466, 0.6407], ["Mg", 0.6303, 0.3785, 0.4781], ["Mg", 0.7405, 0.8819, 0.0168], ["Mg", 0.8473, 0.7475, 0.7709], ["O", 0.9423, 0.9047, 0.2859], ["O", 0.7691, 0.7463, 0.9235], ["O", 0.838, 0.9986, 0.4912], ["Mg", 0.8535, 0.6281, 0.0202], ["Mg", 0.8183, 0.8352, 0.5148], ["Mg", 0.8377, 0.0063, 0.1947], ["N", 0.6601, 0.7887, 0.4362], ["O", 0.8569, 0.4705, 0.3391], ["N", 0.5836, 0.0016, 0.4152], ["N", 0.9663, 0.1828, 0.6424], ["Mg", 0.2048, 0.5116, 0.7256], ["O", 0.2413, 0.3407, 0.5126], ["O", 0.885, 0.5933, 0.7129], ["Mg", 0.0825, 0.0735, 0.0468], ["Mg", 0.2286, 0.0355, 0.3153], ["Mg", 0.648, 0.2781, 0.72], ["O", 0.5469, 0.6949, 0.2221], ["Mg", 0.6937, 0.981, 0.768], ["N", 0.1547, 0.605, 0.5884], ["N", 0.9856, 0.4248, 0.4996], ["Mg", 0.4074, 0.464, 0.8659], ["N", 0.4769, 0.2938, 0.8126], ["Mg", 0.908, 0.2173, 0.8041], ["Mg", 0.1034, 0.2857, 0.6026], ["Mg", 0.2861, 0.3306, 0.3514], ["O", 0.3301, 0.2999, 0.0851], ["Mg", 0.553, 0.5761, 0.1021], ["Mg", 0.9392, 0.4661, 0.8049], ["N", 0.7991, 0.3578, 0.7806], ["O", 0.9492, 0.4833, 0.9678], ["B", 0.8768, 0.4454, 0.454], ["O", 0.639, 0.9819, 0.9293], ["O", 0.4753, 0.2215, 0.5386], ["N", 0.0015, 0.2022, 0.9569], ["O", 0.0567, 0.341, 0.2117], ["O", 0.823, 0.3518, 0.1407], ["O", 0.1217, 0.968, 0.4287], ["O", 0.1623, 0.0017, 0.7448], ["O", 0.9305, 0.7199, 0.4707], ["Mg", 0.6103, 0.1142, 0.032], ["O", 0.4623, 0.7139, 0.5872], ["Mg", 0.753, 0.4959, 0.1978], ["Mg", 0.0486, 0.8163, 0.3896], ["Mg", 0.9836, 0.6004, 0.5789], ["Mg", 0.7376, 0.1091, 0.4119], ["O", 0.7642, 0.12, 0.0928], ["Mg", 0.0948, 0.5742, 0.9787], ["O", 0.7815, 0.4363, 0.5257], ["O", 0.0054, 0.7028, 0.0337], ["O", 0.6942, 0.9058, 0.1789], ["B", 0.524, 0.4456, 0.3076], ["Mg", 0.8636, 0.0842, 0.9721], ["O", 0.0826, 0.3916, 0.7469], ["Mg", 0.9968, 0.9889, 0.7524], ["O", 0.6676, 0.2529, 0.3744], ["N", 0.3772, 0.939, 0.2384], ["O", 0.6361, 0.6334, 0.7305], ["Mg", 0.5031, 0.5667, 0.6546], ["O", 0.3187, 0.1686, 0.3477], ["N", 0.5324, 0.152, 0.1853], ["O", 0.2063, 0.1492, 0.6233], ["B", 0.5463, 0.2949, 0.902], ["Mg", 0.3922, 0.8487, 0.6815], ["Mg", 0.3279, 0.7022, 0.9403], ["O", 0.8255, 0.6636, 0.1989], ["Mg", 0.8305, 0.0842, 0.6295], ["O", 0.2305, 0.1697, 0.8252], ["O", 0.7629, 0.8516, 0.6727], ["Mg", 0.4874, 0.9498, 0.881], ["O", 0.6727, 0.1227, 0.6596], ["Mg", 0.2611, 0.9752, 0.8839], ["Mg", 0.4019, 0.7697, 0.2202], ["Mg", 0.4909, 0.3169, 0.1439], ["Mg", 0.2454, 0.9004, 0.1175], ["Mg", 0.8841, 0.3315, 0.6156], ["Mg", 0.1261, 0.2918, 0.8694], ["O", 0.2646, 0.3847, 0.921], ["Mg", 0.6142, 0.7799, 0.643], ["Mg", 0.1391, 0.7348, 0.7239], ["Mg", 0.6382, 0.6383, 0.8948], ["O", 0.3627, 0.8437, 0.8538], ["O", 0.44, 0.3612, 0.3143], ["N", 0.5877, 0.4475, 0.2062], ["O", 0.389, 0.0609, 0.9672], ["Mg", 0.7023, 0.2383, 0.1983], ["Mg", 0.912, 0.3082, 0.2867], ["O", 0.1942, 0.0629, 0.1605], ["Mg", 0.3223, 0.1706, 0.5122]]}, "structure_after_r2scan": {"lattice_angstrom": [[11.899, 0.106, 0.16], [0.106, 11.604, -0.275], [0.16, -0.275, 11.806]], "sites_fractional": [["B", 0.2002, 0.1118, 0.7407], ["Mg", 0.9667, 0.0413, 0.4], ["O", 0.704, 0.5463, 0.0186], ["Mg", 0.2027, 0.6198, 0.2073], ["O", 0.195, 0.6305, 0.8545], ["N", 0.1743, 0.4653, 0.0968], ["O", 0.1527, 0.9214, 0.9831], ["O", 0.0008, 0.8211, 0.7823], ["Mg", 0.2923, 0.6911, 0.5284], ["Mg", 0.5189, 0.6735, 0.4082], ["O", 0.5462, 0.5071, 0.4126], ["O", 0.8763, 0.1469, 0.3096], ["O", 0.4724, 0.5961, 0.9519], ["O", 0.5899, 0.4125, 0.6435], ["Mg", 0.2053, 0.9687, 0.5755], ["O", 0.2428, 0.8206, 0.6282], ["O", 0.3707, 0.4832, 0.7116], ["B", 0.1346, 0.422, 0.2059], ["Mg", 0.9708, 0.3471, 0.0592], ["O", 0.1912, 0.464, 0.3008], ["N", 0.6163, 0.287, 0.9949], ["O", 0.9179, 0.9526, 0.035], ["Mg", 0.9289, 0.6174, 0.3336], ["B", 0.2583, 0.3894, 0.0431], ["Mg", 0.7368, 0.5065, 0.6871], ["Mg", 0.1414, 0.472, 0.4697], ["Mg", 0.5255, 0.0633, 0.5876], ["Mg", 0.0191, 0.8385, 0.9478], ["O", 0.0682, 0.6887, 0.2751], ["Mg", 0.5543, 0.9836, 0.2264], ["Mg", 0.4995, 0.1963, 0.3577], ["O", 0.8486, 0.0582, 0.8023], ["Mg", 0.3591, 0.2166, 0.9272], ["O", 0.5356, 0.9307, 0.7083], ["Mg", 0.9634, 0.7757, 0.1772], ["O", 0.2853, 0.7236, 0.1075], ["Mg", 0.3654, 0.098, 0.1533], ["Mg", 0.7563, 0.3892, 0.9673], ["O", 0.3631, 0.7368, 0.3815], ["B", 0.6231, 0.8969, 0.426], ["Mg", 0.6976, 0.7602, 0.2513], ["O", 0.3666, 0.9984, 0.5442], ["Mg", 0.4024, 0.911, 0.4034], ["Mg", 0.4418, 0.3374, 0.6562], ["Mg", 0.6278, 0.3771, 0.4816], ["Mg", 0.7485, 0.8927, 0.0146], ["Mg", 0.8466, 0.7505, 0.7727], ["O", 0.9525, 0.9088, 0.2813], ["O", 0.7715, 0.7471, 0.926], ["O", 0.8316, 0.9983, 0.4858], ["Mg", 0.8515, 0.6297, 0.0207], ["Mg", 0.8138, 0.8358, 0.513], ["Mg", 0.8468, 0.0105, 0.1924], ["N", 0.6598, 0.7883, 0.4377], ["O", 0.8423, 0.4722, 0.341], ["N", 0.5791, 0.0015, 0.4101], ["N", 0.9646, 0.1813, 0.6271], ["Mg", 0.2071, 0.5082, 0.7206], ["O", 0.2222, 0.329, 0.4994], ["O", 0.8838, 0.5934, 0.7125], ["Mg", 0.0792, 0.0687, 0.046], ["Mg", 0.224, 0.0351, 0.3128], ["Mg", 0.6567, 0.2807, 0.7271], ["O", 0.5506, 0.6955, 0.2216], ["Mg", 0.6912, 0.9861, 0.7655], ["N", 0.1555, 0.6021, 0.5892], ["N", 0.9758, 0.4392, 0.493], ["Mg", 0.4073, 0.4625, 0.8676], ["N", 0.4809, 0.2925, 0.8212], ["Mg", 0.9167, 0.2215, 0.7959], ["Mg", 0.1043, 0.2784, 0.6051], ["Mg", 0.2853, 0.3256, 0.3449], ["O", 0.329, 0.3084, 0.0904], ["Mg", 0.554, 0.5699, 0.1014], ["Mg", 0.9414, 0.4691, 0.8019], ["N", 0.8036, 0.3605, 0.7789], ["O", 0.9492, 0.4847, 0.9655], ["B", 0.8661, 0.4513, 0.4537], ["O", 0.6381, 0.9774, 0.9263], ["O", 0.4706, 0.2204, 0.5378], ["N", 0.0036, 0.2043, 0.9514], ["O", 0.0481, 0.349, 0.2105], ["O", 0.8215, 0.3529, 0.1367], ["O", 0.1228, 0.9704, 0.432], ["O", 0.1554, 0.0041, 0.7446], ["O", 0.9332, 0.7244, 0.4715], ["Mg", 0.6111, 0.1123, 0.032], ["O", 0.4646, 0.7092, 0.5856], ["Mg", 0.7495, 0.4981, 0.2003], ["Mg", 0.0479, 0.8186, 0.3877], ["Mg", 0.9844, 0.6075, 0.5797], ["Mg", 0.7352, 0.1078, 0.4056], ["O", 0.7617, 0.1172, 0.0942], ["Mg", 0.0944, 0.5752, 0.9783], ["O", 0.7753, 0.433, 0.5279], ["O", 0.001, 0.7055, 0.0319], ["O", 0.7036, 0.9055, 0.1787], ["B", 0.5238, 0.444, 0.3116], ["Mg", 0.8654, 0.098, 0.9698], ["O", 0.0873, 0.3871, 0.7491], ["Mg", 0.993, 0.9842, 0.7533], ["O", 0.6627, 0.2511, 0.3711], ["N", 0.3767, 0.9362, 0.2335], ["O", 0.6328, 0.637, 0.7339], ["Mg", 0.5027, 0.5654, 0.6574], ["O", 0.3225, 0.162, 0.3461], ["N", 0.5292, 0.1505, 0.1833], ["O", 0.2168, 0.1578, 0.6401], ["B", 0.5506, 0.2913, 0.9079], ["Mg", 0.393, 0.8495, 0.6762], ["Mg", 0.3275, 0.7024, 0.9375], ["O", 0.8298, 0.6606, 0.2031], ["Mg", 0.8278, 0.0857, 0.627], ["O", 0.2344, 0.1598, 0.841], ["O", 0.763, 0.8505, 0.6733], ["Mg", 0.4886, 0.9454, 0.8787], ["O", 0.6693, 0.1236, 0.6596], ["Mg", 0.2628, 0.9766, 0.8839], ["Mg", 0.402, 0.7643, 0.2189], ["Mg", 0.4851, 0.3154, 0.1484], ["Mg", 0.2466, 0.8973, 0.1151], ["Mg", 0.8853, 0.3333, 0.606], ["Mg", 0.1307, 0.2946, 0.8744], ["O", 0.2686, 0.3839, 0.9244], ["Mg", 0.6148, 0.779, 0.6427], ["Mg", 0.1439, 0.7347, 0.725], ["Mg", 0.638, 0.6437, 0.8986], ["O", 0.3652, 0.8405, 0.8493], ["O", 0.4384, 0.3625, 0.3191], ["N", 0.5861, 0.4438, 0.2077], ["O", 0.3914, 0.0589, 0.9701], ["Mg", 0.694, 0.2467, 0.1936], ["Mg", 0.9053, 0.3098, 0.2824], ["O", 0.1916, 0.0643, 0.1596], ["Mg", 0.3179, 0.1744, 0.5117]]}, "run_times": ["r²SCAN and HSE06 on the channel's crystal in our DFT code (8 atoms): 44 s on 16 vCPUs (Intel Xeon).", "melt, quench and vibrations of the glass with PET-MAD, 6 runs (135 atoms): 2,347 to 3,292 s each on 4 vCPUs (AMD EPYC, Intel Xeon).", "r²SCAN relaxation of the glass in our DFT code, 6 runs (135 atoms): 125 to 458 s each on 16 vCPUs (AMD EPYC, Intel Xeon).", "levels of the glass in our DFT code, once with HSE06 and twice with dielectric-dependent PBE0, 6 runs (135 atoms): 341 to 858 s each on 16 vCPUs (AMD EPYC, Intel Xeon).", "melt and quench of the insulator on the channel with PET-MAD, 10 runs (271 atoms): 1,318 to 2,472 s each on 16 vCPUs (AMD EPYC).", "r²SCAN relaxation of the stack in our DFT code, 10 runs (271 atoms): 247 to 940 s each on 16 vCPUs (AMD EPYC, Intel Xeon)."]}